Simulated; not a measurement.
{"formula": "YbCuSb", "space_group": "P6_3/mmc", "property": "electron–phonon coupling and superconductivity", "method": {"name": "An attempt at harmonic phonons and their coupling to the electrons by linear response in PBEsol, with spin–orbit coupling", "program": "dft", "known_error": "In our tests on 11 heavy superconductors it gave 0.4 to 3.4 times the measured transition temperatures, and typically 0.8 times, but no crystal in those tests has f electrons among its bands."}, "notes": ["The second relaxation has no spin–orbit coupling.", "It's in PBEsol since we don't run r²SCAN's linear response with spin–orbit coupling.", "The remaining notes are on the crystal's structure and ground state.", "r²SCAN binds trivalent Yb too weakly, by about 0.6 eV for each Yb atom beyond its usual error, and divalent YbCl₂ by 0.4, in our tests against measurement."], "caution": "The crystal's structure or ground state is in some doubt; see the notes after the results.", "structure": {"cell": {"a": 4.425, "c": 7.894}, "sites": [["Yb", "2a", 0, 0, 0], ["Cu", "2c", "1/3", "2/3", 0.25], ["Sb", "2d", "1/3", "2/3", 0.75]], "relaxed_in": "r²SCAN", "starting_structure": "a calculated one from the Materials Project"}, "values": {"electron_phonon_coupling_lambda": null, "superconducting_temperature_K": null}, "ground_state": {"method": "r²SCAN", "program": "dft", "energy_above_hull_meV_per_atom": 0, "magnetic_order": "none"}, "notes_on_the_results": {"notes": ["No value is given. In PBEsol it has an imaginary harmonic phonon, of 3.6i meV at Γ. The crystal may distort, or be held by its atoms' own motion, or the functional may be wrong. A mode this small can also come from too few k-points. In that phonon, Cu has 86% of the atoms' mean square displacement and Sb 14%. That displacement is 100% along c. Of the mean square motion between Cu and its nearest neighbours (Sb), nearly all is across the bonds. For the linear response, the crystal was first relaxed again in PBEsol, where its volume is 4.9% smaller and its cell's proportions change by 4%. PBEsol treats the f electrons of Yb as ordinary band electrons, which is wrong where they are nearly localised. Semilocal functionals put Yb's filled 4f levels too high, which makes metals of some of its compounds that are really insulators, and this may be one.", "The remaining notes are on the crystal's structure and ground state.", "The crystal's relaxation began in space group P6_3mc with 6 atoms in the primitive cell, and ended within 0.03 Å of the higher symmetry of space group P6_3/mmc.", "r²SCAN puts ytterbium's filled 4f states too high, which often closes a gap. In that functional the crystal's electrons nearly fill whole bands, so the real one may well be a semiconductor.", "Spin–orbit coupling takes the ground state's density of states at the Fermi level from 0.25 to 1.56 per eV per atom. So large a change may come from a sharp peak, and is then unreliable."]}, "run_times": {"this_property": ["PBEsol single point, 2 runs (6 atoms): 5 s (75 k-points) and 8 s (847 k-points) on 4 vCPUs (AMD EPYC).", "PBEsol relaxation (6 atoms, 405 k-points, 5 steps): 12 s on 4 vCPUs (AMD EPYC).", "PBEsol+SOC DFPT electron–phonon coupling with its ground state, Boltzmann resistivity and Eliashberg equations, stopped early after an imaginary phonon (6 atoms, 486 k-points, 18-point q-mesh): 12 min on 60 vCPUs (Intel Xeon).", "Together these used 12 vCPU-hours."]}}